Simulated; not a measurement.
{"formula": "C4H12O10Sr", "space_group": "P-1", "property": "effective masses", "method": {"name": "r²SCAN+rVV10 without spin–orbit coupling or phonons, as the bare bands' conductivity masses, averaged over each edge's carriers at 300 K", "program": "The DFT code and BoltzTraP2 26.3.1"}, "notes": ["A carrier's mass is the harmonic mean over directions.", "The distance to the next band is the least at one k-point, among the states within 0.1 eV of the edge.", "A density-of-states mass gives the effective density of states at 300 K, and can lie under the conductivity mass where a band isn't parabolic.", "Values are capped at 50 mₑ. A heavier mass is only rough, and the interpolation's noise can make it far too light.", "Coordinates of k are in the reciprocal axes of the conventional cell.", "The remaining notes are on the crystal's structure and ground state.", "The gap in r²SCAN+rVV10 is typically 20 to 30% too narrow, by our tests."], "caution": "Some of these results are doubtful; see the notes after them.", "values": {"electron_mass_mₑ": 5.7, "electron_masses_by_direction_mₑ": {"at 28° from the normal to the bc plane": 4.1, "at 14° from [11−1]": 4.8, "at 18° from the normal to the ac plane": 14}, "electron_density_of_states_mass_mₑ": 4.9, "effective_density_of_conduction_states_at_300_K_per_cm3": 2.7e+20, "conduction_bottom_at": "zone-boundary point k = (0.5, 0, −0.5)", "distance_to_the_next_conduction_band_eV": 0.02, "hole_mass_mₑ": 6.1, "hole_masses_by_direction_mₑ": {"at 17° from [101]": 2.7, "at 11° from [10−1]": 9.2, "normal to the ac plane": "over 50"}, "hole_density_of_states_mass_mₑ": 7.3, "effective_density_of_valence_states_at_300_K_per_cm3": 5e+20, "valence_top_at": "zone-boundary point k = (0, 0.5, 0)", "distance_to_the_next_valence_band_eV": 0.02}, "structure": {"cell": {"a": 6.244, "b": 8.421, "c": 10.256, "alpha": 95.89, "beta": 105.22, "gamma": 107.09}, "sites": [["Sr", "2i", 0.1523, 0.2936, 0.2244], ["H", "2i", 0.0357, 0.2588, 0.7923], ["H", "2i", 0.1933, 0.5127, 0.9315], ["H", "2i", 0.244, 0.7783, 0.0521], ["H", "2i", 0.2034, 0.9467, 0.0513], ["H", "2i", 0.2163, 0.8681, 0.6334], ["H", "2i", 0.2883, 1.0181, 0.7618], ["H", "2i", 0.267, 0.2696, 0.6247], ["H", "2i", 0.2484, 0.0124, 0.4134], ["H", "2i", 0.3195, 0.5301, 0.5706], ["H", "2i", 0.4138, 0.1885, 0.0248], ["H", "2i", 0.4838, 0.1602, 0.4486], ["H", "2i", 0.5313, 0.1521, 0.1684], ["C", "2i", 0.0826, 0.3702, 0.7455], ["C", "2i", 0.1167, 0.6545, 0.3856], ["C", "2i", 0.3099, 0.3789, 0.7069], ["C", "2i", 0.4864, 0.3605, 0.8336], ["O", "2i", 0.1167, 0.8237, 0.0215], ["O", "2i", 0.1154, 0.5192, 0.8359], ["O", "2i", 0.1804, 0.5296, 0.411], ["O", "2i", 0.2041, 0.8002, 0.4619], ["O", "2i", 0.2202, 0.8944, 0.7294], ["O", "2i", 0.3141, 0.1297, 0.4045], ["O", "2i", 0.3394, 0.5131, 0.099], ["O", "2i", 0.3798, 0.1484, 0.1062], ["O", "2i", 0.4057, 0.5326, 0.6674], ["O", "2i", 0.4419, 0.2155, 0.8652]], "relaxed_in": "r²SCAN+rVV10", "starting_structure": "a measured one from the Crystallography Open Database"}, "ground_state": {"method": "r²SCAN+rVV10", "program": "dft", "energy_above_hull_meV_per_atom": 74, "magnetic_order": "none"}, "notes_on_the_results": {"notes": ["Holes, whose edge lies at the zone-boundary point k = (0, 0.5, 0): 2.68 mₑ at 17° from [101], 9.15 at 11° from [10−1] and 94 normal to the ac plane, with a harmonic mean of 6.09. Their density-of-states mass, with all bands and valleys, is 7.32 mₑ. At the edge's own wavevector, the next band lies 0.25 eV lower. Among the states within 0.1 eV of the edge, that vertical distance falls to about 0.02 eV."], "on_the_method": {"known_error": "We have no test on bands as narrow as its electrons' and holes', whose masses depend strongly on the functional, and whose real carriers often hop as small polarons."}}, "run_times": {"this_property": ["r²SCAN+rVV10 single point with band energies, 5 runs (54 atoms, 24 k-points): from 20 s (bands at 58 k-points) to 50 s (bands at 295 k-points) on 16 vCPUs (AMD EPYC), summing to 3.0 min.", "BoltzTraP2, band interpolation and Boltzmann transport (54 atoms, 4 bands, 576 irreducible k-points): 8 s on 4 vCPUs (AMD EPYC).", "Together these used 49 vCPU-minutes."]}}